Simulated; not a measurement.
{"formula": "La2MnPt4Sn3", "space_group": "P-4m2", "property": "orbital make-up of the electronic states", "method": {"name": "r²SCAN, with Löwdin's projections of the states", "program": "our DFT code", "known_error": "In our tests on 61 crystals, our DFT code and VASP agreed within 0.05 eV on a centre and 1 point on a share nine times in ten, but another choice of orbitals often changes a share by 10 to 60% of itself, and typically moves a centre by 0.1 eV, or by 0.3 for an early metal's d and 0.7 for a metal's p."}, "notes": ["Our DFT code projects the states on free atoms' orbitals, made orthogonal by Löwdin's method, and our own script averages over energy, so counts and shares are approximate.", "A shell's centre is the mean energy of the middle 80% of its filled states, over all its element's atoms, and its marks are the means around their 10% and 90% points. Its count includes its share of the bonds, so a formally empty shell has one too.", "Energies are from the Fermi level, and states are counted down to −12 eV, or −17 for La 5d, Sn 5s and Sn 5p. A shell may have gaps between its marks, so its centre is a mean and needn't be a level. Weight in a distant band can pull a mark far out, and the centre too.", "Densities of states are of both spins, and are converged to about 5%, except beside narrow peaks and in dips. Those at the Fermi level are averaged over about 0.1 eV, so beside a steep edge they take in its tail.", "The rest of the states lies in shells that aren't named, such as most elements' outer s, or in no orbital, as between the atoms. Most metals' empty p shells aren't projected on, so their neighbours' counts and shares take in part of that weight.", "The d shell of La is wide enough to take in part of the neighbours' states, so its weight in the filled states and at the Fermi level can be too high.", "The f shell of La is empty in the free atom, so its count is mixed in from other states, and its weight in the filled states and at the Fermi level depends much on the projection.", "These states are calculated without spin–orbit coupling, which would split Pt 5d and Sn 5p.", "The remaining notes are on the crystal's structure and ground state.", "r²SCAN can give a metal moments that are too large, or that the real one lacks, and can choose the wrong order."], "values": {"filled_shells": {"La 5d": {"electrons_per_atom": 2.1, "centre_eV": -2.41, "lower_mark_eV": -6.8, "upper_mark_eV": -0.3}, "La 4f": {"electrons_per_atom": 0.2, "centre_eV": -1.92, "lower_mark_eV": -4.7, "upper_mark_eV": -0.2}, "Mn 3d": {"electrons_per_atom": 5.4, "centre_eV": -3.4, "lower_mark_eV": -4.7, "upper_mark_eV": -1.9}, "Pt 5d": {"electrons_per_atom": 9.1, "centre_eV": -3.49, "lower_mark_eV": -4.9, "upper_mark_eV": -1.9}, "Sn 5s": {"electrons_per_atom": 1.4, "centre_eV": -8.02, "lower_mark_eV": -9.4, "upper_mark_eV": -2.4}, "Sn 5p": {"electrons_per_atom": 2.8, "centre_eV": -3.33, "lower_mark_eV": -5.6, "upper_mark_eV": -0.5}}, "states_at_the_fermi_level_per_eV_per_atom": 0.49, "mean_states_per_eV_per_atom_in_ranges_from_the_fermi_level": {"−1.5 to 0 eV": 0.54, "−0.3 to 0 eV": 0.55, "0 to 0.3 eV": 0.6, "0 to 1.5 eV": 0.49}, "shares_at_the_fermi_level_percent": {"La 5d": 30, "Sn 5p": 24, "Pt 5d": 21, "Mn 3d": 6, "La 4f": 3, "Sn 5s": 2, "the rest": 14}, "states_at_the_fermi_level_per_eV_per_atom_of_its_element": {"La 5d": 0.74, "La 4f": 0.08, "Mn 3d": 0.28, "Pt 5d": 0.25, "Sn 5s": 0.033, "Sn 5p": 0.4}}, "structure": {"cell": {"a": 4.569, "c": 10.628}, "sites": [["La", "2g", 0, 0.5, 0.2532], ["Mn", "1a", 0, 0, 0], ["Pt", "1c", 0.5, 0.5, 0.5], ["Pt", "1d", 0, 0, 0.5], ["Pt", "2g", 0, 0.5, 0.8749], ["Sn", "1b", 0.5, 0.5, 0], ["Sn", "2g", 0, 0.5, 0.6298]], "relaxed_in": "r²SCAN", "starting_structure": "a calculated one from the Alexandria database"}, "ground_state": {"method": "r²SCAN", "program": "our DFT code", "energy_above_hull_meV_per_atom": 59, "magnetic_order": "antiferromagnetic"}, "notes_on_the_results": {"notes": ["Within 1.5 eV of the Fermi level the density of states, per eV and atom and averaged over about 0.1 eV, is highest (0.76) at −0.60 eV. It stays above half of that from −1.38 to +0.58 eV. Within 1.5 eV of the Fermi level it is lowest (0.31) at +1.40 eV."]}, "run_times": {"this_property": ["Our DFT code, r²SCAN single point with density of states (20 atoms, 144 k-points, 700-point k-mesh for the density of states, spin-polarised): 3.5 min on 16 vCPUs (Intel Xeon)."]}}